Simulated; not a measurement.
{"formula": "ScNiCuSn", "space_group": "F-43m", "property": "band gap", "method": {"name": "HSE06, without phonons or spin–orbit coupling", "program": "dft", "known_error": "In our tests HSE06 closed several narrow gaps, of up to 0.3 eV, and an optical one of 0.75 eV. A zero can also be false where the real crystal has a lower symmetry."}, "structure": {"cell": {"a": 6.281}, "sites": [["Sc", "4a", 0, 0, 0], ["Ni", "4c", 0.25, 0.25, 0.25], ["Cu", "4d", 0.75, 0.75, 0.75], ["Sn", "4b", 0.5, 0.5, 0.5]], "relaxed_in": "r²SCAN", "starting_structure": "a calculated one from the Open Quantum Materials Database"}, "values": {"band_gap_eV": 0.0, "band_gap_with_spin_orbit_eV": null}, "ground_state": {"method": "r²SCAN", "program": "dft", "energy_above_hull_meV_per_atom": 59, "band_gap_eV": 0.0, "band_gap_with_spin_orbit_eV": 0.0, "magnetic_order": "none"}, "notes_on_the_results": {"notes": ["HSE06 with spin–orbit coupling wasn't run, since so plain a metal would have no gap with it either."]}, "run_times": {"this_property": ["HSE06 single point with band energies (4 atoms, 6×6×6 k-mesh, bands at 2 k-points): 13 s on 16 vCPUs (AMD EPYC)."]}}